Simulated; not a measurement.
{"material": "amorphous Ga₀.₇Hf₀.₃O₁.₂N₀.₃ on GaN", "family": "amorphous insulators on GaN and silicon carbide", "design": {"channel": "GaN", "host": "Ga", "guest": "Hf", "share": 0.3, "nitrogen": 0.2}, "what": "one periodic stack of amorphous Ga₀.₇Hf₀.₃O₁.₂N₀.₃ and GaN(0001), with two interfaces", "formula": "Ga155Hf15H18N137O66", "method": "Quenched from the melt with the learned potential PET-MAD, and partly relaxed in r²SCAN with the channel's inner planes held. The barriers use this stack's line-up, HSE06 edges for the channel, and dielectric-dependent PBE0 edges for the vibrating glass. The channel is two mirrored halves, whose backs are capped with hydrogen and face each other across a gap.", "check_against_measurements": {"summary": "Barriers for holes were compared with 18 photoemission values from three groups, mostly of simple oxides on GaN. A change of insulator within one group's values was 0.63 eV off, against 1.03 eV for predicting no change, but among the metal oxides alone it was hardly better than predicting no change. Barriers for electrons failed the same check (1.6 eV off, no better than no change), and oxynitrides, the interface's own dipole and the other properties are unchecked.", "properties": {"barrier for holes": {"bar": "missed, with an error in a change of 0.63 eV, where 0.5 was allowed and predicting no change gives 1.03", "least_change_taken_as_resolved": "0.65 eV"}}, "failed": {"barrier for electrons": "an error in a change of 1.63 eV, against a bar of 0.50 and 1.60 for predicting no change"}}, "known_limit": "Against 12 measured cases on GaN and SiC, ten of this method's conduction edges were within about 0.8 eV, as often high as low. MgO's was about 3 eV too low, and that of an oxide of Al and Ti 1.5 eV too high. So a change in the barrier for electrons between insulators was no better than predicting none.", "caveats": ["By our own rule, a cell is partly crystallised if its cations' strongest Bragg peak is over half a perfect crystal's. Glassy ones have 0.15 to 0.4 of it, and some lie between.", "The hybrid's gaps of these glasses can miss those of real films by about 2 eV either way. Silica's is 9.9 eV against a measured 8.9 (Afanas'ev and Stesmans, 2000), and MgO's barriers on GaN are 2.3 eV for holes and 0.1 for electrons, against a measured 1.2 and 2.8 (Supardan and colleagues, 2019)."], "against_photoemission": "This very pair wasn't compared. In the check's Ga₂O₃ on GaN, the insulator's conduction edge over the channel's valence edge is 0.38 eV below one group's measured value, and the barrier for holes is within 0.1 eV of one group's measured value. Nitrogen moves the valence edge, and this design may miss by another amount.", "quench_ps": 13.8, "partly_crystallised": false, "strongest_bragg_peak_of_the_cations": 0.185, "barriers_ev": {"electrons": 0.785, "holes": 0.371}, "r2scan_gap_at_one_k_point_ev": 1.566, "largest_force_left_ev_angstrom": 0.077, "structure_from_learned_potential": {"lattice_angstrom": [[9.567, 5.524, 0.0], [-9.567, 5.524, 0.0], [0.0, 0.0, 46.615]], "sites_fractional": [["Ga", 0.9994, 0.4946, 0.6037], ["Ga", 0.1662, 0.8311, 0.601], ["Ga", 0.0017, 0.0052, 0.6011], ["Ga", 0.1635, 0.3308, 0.6012], ["Ga", 0.3376, 0.6659, 0.6035], ["Ga", 0.3339, 0.1659, 0.6037], ["Ga", 0.4986, 0.4952, 0.6038], ["Ga", 0.6682, 0.8349, 0.5983], ["Ga", 0.5001, 0.9972, 0.6046], ["Ga", 0.6669, 0.3337, 0.6004], ["Ga", 0.8345, 0.6639, 0.5974], ["Ga", 0.8288, 0.1658, 0.6049], ["N", 0.1669, 0.6623, 0.5892], ["N", 0.334, 0.9978, 0.5887], ["N", 0.1695, 0.1678, 0.5882], ["N", 0.3348, 0.4985, 0.5891], ["N", 0.4986, 0.8325, 0.588], ["N", 0.4998, 0.3335, 0.5882], ["N", 0.6635, 0.6616, 0.5879], ["N", 0.8342, 0.0047, 0.5876], ["N", 0.663, 0.1641, 0.5889], ["N", 0.8367, 0.4975, 0.5874], ["N", 0.0015, 0.8354, 0.5876], ["N", 0.9963, 0.3298, 0.5884], ["Ga", 0.1666, 0.6654, 0.5469], ["Ga", 0.3343, 0.0003, 0.5469], ["Ga", 0.1678, 0.1671, 0.5463], ["Ga", 0.3339, 0.5002, 0.5468], ["Ga", 0.4986, 0.8336, 0.5463], ["Ga", 0.4994, 0.3334, 0.5464], ["Ga", 0.6649, 0.665, 0.5457], ["Ga", 0.8342, 0.0021, 0.5461], ["Ga", 0.6661, 0.1653, 0.5469], ["Ga", 0.8342, 0.4986, 0.5456], ["Ga", 0.0014, 0.8347, 0.5456], ["Ga", 0.9989, 0.3326, 0.5467], ["N", 0.0, 0.5, 0.5325], ["N", 0.1667, 0.8333, 0.5325], ["N", 0.0, 0.0, 0.5325], ["N", 0.1667, 0.3333, 0.5325], ["N", 0.3333, 0.6667, 0.5325], ["N", 0.3333, 0.1667, 0.5325], ["N", 0.5, 0.5, 0.5325], ["N", 0.6667, 0.8333, 0.5325], ["N", 0.5, 0.0, 0.5325], ["N", 0.6667, 0.3333, 0.5325], ["N", 0.8333, 0.6667, 0.5325], ["N", 0.8333, 0.1667, 0.5325], ["Ga", 0.0, 0.5, 0.4905], ["Ga", 0.1667, 0.8333, 0.4905], ["Ga", 0.0, 0.0, 0.4905], ["Ga", 0.1667, 0.3333, 0.4905], ["Ga", 0.3333, 0.6667, 0.4905], ["Ga", 0.3333, 0.1667, 0.4905], ["Ga", 0.5, 0.5, 0.4905], ["Ga", 0.6667, 0.8333, 0.4905], ["Ga", 0.5, 0.0, 0.4905], ["Ga", 0.6667, 0.3333, 0.4905], ["Ga", 0.8333, 0.6667, 0.4905], ["Ga", 0.8333, 0.1667, 0.4905], ["N", 0.1667, 0.6667, 0.4767], ["N", 0.3333, 1.0, 0.4767], ["N", 0.1667, 0.1667, 0.4767], ["N", 0.3333, 0.5, 0.4767], ["N", 0.5, 0.8333, 0.4767], ["N", 0.5, 0.3333, 0.4767], ["N", 0.6667, 0.6667, 0.4767], ["N", 0.8333, 1.0, 0.4767], ["N", 0.6667, 0.1667, 0.4767], ["N", 0.8333, 0.5, 0.4767], ["N", 0.0, 0.8333, 0.4767], ["N", 1.0, 0.3333, 0.4767], ["Ga", 0.1667, 0.6667, 0.4348], ["Ga", 0.3333, 1.0, 0.4348], ["Ga", 0.1667, 0.1667, 0.4348], ["Ga", 0.3333, 0.5, 0.4348], ["Ga", 0.5, 0.8333, 0.4348], ["Ga", 0.5, 0.3333, 0.4348], ["Ga", 0.6667, 0.6667, 0.4348], ["Ga", 0.8333, 1.0, 0.4348], ["Ga", 0.6667, 0.1667, 0.4348], ["Ga", 0.8333, 0.5, 0.4348], ["Ga", 0.0, 0.8333, 0.4348], ["Ga", 1.0, 0.3333, 0.4348], ["N", 0.0, 0.5, 0.421], ["N", 0.1667, 0.8333, 0.421], ["N", 0.0, 0.0, 0.421], ["N", 0.1667, 0.3333, 0.421], ["N", 0.3333, 0.6667, 0.421], ["N", 0.3333, 0.1667, 0.421], ["N", 0.5, 0.5, 0.421], ["N", 0.6667, 0.8333, 0.421], ["N", 0.5, 0.0, 0.421], ["N", 0.6667, 0.3333, 0.421], ["N", 0.8333, 0.6667, 0.421], ["N", 0.8333, 0.1667, 0.421], ["Ga", 0.0, 0.5, 0.379], ["Ga", 0.1667, 0.8333, 0.379], ["Ga", 0.0, 0.0, 0.379], ["Ga", 0.1667, 0.3333, 0.379], ["Ga", 0.3333, 0.6667, 0.379], ["Ga", 0.3333, 0.1667, 0.379], ["Ga", 0.5, 0.5, 0.379], ["Ga", 0.6667, 0.8333, 0.379], ["Ga", 0.5, 0.0, 0.379], ["Ga", 0.6667, 0.3333, 0.379], ["Ga", 0.8333, 0.6667, 0.379], ["Ga", 0.8333, 0.1667, 0.379], ["N", 0.1667, 0.6667, 0.3653], ["N", 0.3333, 1.0, 0.3653], ["N", 0.1667, 0.1667, 0.3653], ["N", 0.3333, 0.5, 0.3653], ["N", 0.5, 0.8333, 0.3653], ["N", 0.5, 0.3333, 0.3653], ["N", 0.6667, 0.6667, 0.3653], ["N", 0.8333, 1.0, 0.3653], ["N", 0.6667, 0.1667, 0.3653], ["N", 0.8333, 0.5, 0.3653], ["N", 0.0, 0.8333, 0.3653], ["N", 1.0, 0.3333, 0.3653], ["H", 0.3333, 1.0, 0.3434], ["H", 0.1667, 0.1667, 0.3434], ["H", 0.3333, 0.5, 0.3434], ["H", 0.5, 0.8333, 0.3434], ["H", 0.6667, 0.6667, 0.3434], ["H", 0.6667, 0.1667, 0.3434], ["H", 0.8333, 0.5, 0.3434], ["H", 0.0, 0.8333, 0.3434], ["H", 1.0, 0.3333, 0.3434], ["Ga", 0.9967, 0.5044, 0.9983], ["Ga", 0.1683, 0.8358, 0.9997], ["Ga", 0.9906, 0.9952, 0.0001], ["Ga", 0.1584, 0.3283, 0.9997], ["Ga", 0.325, 0.6654, 0.0019], ["Ga", 0.3281, 0.1628, 0.004], ["Ga", 0.4939, 0.4951, 0.9992], ["Ga", 0.6565, 0.8291, 0.0014], ["Ga", 0.4969, 0.004, 0.9985], ["Ga", 0.661, 0.3346, 0.0004], ["Ga", 0.827, 0.6633, 0.0007], ["Ga", 0.8274, 0.1669, 0.9993], ["N", 0.1611, 0.667, 0.0145], ["N", 0.3323, 0.9985, 0.0151], ["N", 0.1571, 0.1621, 0.0141], ["N", 0.3265, 0.4961, 0.0131], ["N", 0.4931, 0.8351, 0.0133], ["N", 0.4956, 0.333, 0.0147], ["N", 0.659, 0.6628, 0.0142], ["N", 0.8251, 0.9987, 0.0134], ["N", 0.6639, 0.1684, 0.0132], ["N", 0.8296, 0.499, 0.0136], ["N", 0.997, 0.8317, 0.0125], ["N", 0.9952, 0.3346, 0.0122], ["Ga", 0.1656, 0.6667, 0.0559], ["Ga", 0.3337, 0.9991, 0.0563], ["Ga", 0.1649, 0.1662, 0.0561], ["Ga", 0.3328, 0.4991, 0.0555], ["Ga", 0.4993, 0.8342, 0.0556], ["Ga", 0.5004, 0.3342, 0.0562], ["Ga", 0.6655, 0.6657, 0.0559], ["Ga", 0.8324, 0.0002, 0.0556], ["Ga", 0.6663, 0.1666, 0.0554], ["Ga", 0.8334, 0.4999, 0.0556], ["Ga", 0.0002, 0.8333, 0.0553], ["Ga", 0.9995, 0.334, 0.055], ["N", 0.0, 0.5, 0.0694], ["N", 0.1667, 0.8333, 0.0694], ["N", 0.0, 0.0, 0.0694], ["N", 0.1667, 0.3333, 0.0694], ["N", 0.3333, 0.6667, 0.0694], ["N", 0.3333, 0.1667, 0.0694], ["N", 0.5, 0.5, 0.0694], ["N", 0.6667, 0.8333, 0.0694], ["N", 0.5, 0.0, 0.0694], ["N", 0.6667, 0.3333, 0.0694], ["N", 0.8333, 0.6667, 0.0694], ["N", 0.8333, 0.1667, 0.0694], ["Ga", 0.0, 0.5, 0.1114], ["Ga", 0.1667, 0.8333, 0.1114], ["Ga", 0.0, 0.0, 0.1114], ["Ga", 0.1667, 0.3333, 0.1114], ["Ga", 0.3333, 0.6667, 0.1114], ["Ga", 0.3333, 0.1667, 0.1114], ["Ga", 0.5, 0.5, 0.1114], ["Ga", 0.6667, 0.8333, 0.1114], ["Ga", 0.5, 0.0, 0.1114], ["Ga", 0.6667, 0.3333, 0.1114], ["Ga", 0.8333, 0.6667, 0.1114], ["Ga", 0.8333, 0.1667, 0.1114], ["N", 0.1667, 0.6667, 0.1252], ["N", 0.3333, 1.0, 0.1252], ["N", 0.1667, 0.1667, 0.1252], ["N", 0.3333, 0.5, 0.1252], ["N", 0.5, 0.8333, 0.1252], ["N", 0.5, 0.3333, 0.1252], ["N", 0.6667, 0.6667, 0.1252], ["N", 0.8333, 1.0, 0.1252], ["N", 0.6667, 0.1667, 0.1252], ["N", 0.8333, 0.5, 0.1252], ["N", 0.0, 0.8333, 0.1252], ["N", 1.0, 0.3333, 0.1252], ["Ga", 0.1667, 0.6667, 0.1671], ["Ga", 0.3333, 1.0, 0.1671], ["Ga", 0.1667, 0.1667, 0.1671], ["Ga", 0.3333, 0.5, 0.1671], ["Ga", 0.5, 0.8333, 0.1671], ["Ga", 0.5, 0.3333, 0.1671], ["Ga", 0.6667, 0.6667, 0.1671], ["Ga", 0.8333, 1.0, 0.1671], ["Ga", 0.6667, 0.1667, 0.1671], ["Ga", 0.8333, 0.5, 0.1671], ["Ga", 0.0, 0.8333, 0.1671], ["Ga", 1.0, 0.3333, 0.1671], ["N", 0.0, 0.5, 0.1809], ["N", 0.1667, 0.8333, 0.1809], ["N", 0.0, 0.0, 0.1809], ["N", 0.1667, 0.3333, 0.1809], ["N", 0.3333, 0.6667, 0.1809], ["N", 0.3333, 0.1667, 0.1809], ["N", 0.5, 0.5, 0.1809], ["N", 0.6667, 0.8333, 0.1809], ["N", 0.5, 0.0, 0.1809], ["N", 0.6667, 0.3333, 0.1809], ["N", 0.8333, 0.6667, 0.1809], ["N", 0.8333, 0.1667, 0.1809], ["Ga", 0.0, 0.5, 0.2229], ["Ga", 0.1667, 0.8333, 0.2229], ["Ga", 0.0, 0.0, 0.2229], ["Ga", 0.1667, 0.3333, 0.2229], ["Ga", 0.3333, 0.6667, 0.2229], ["Ga", 0.3333, 0.1667, 0.2229], ["Ga", 0.5, 0.5, 0.2229], ["Ga", 0.6667, 0.8333, 0.2229], ["Ga", 0.5, 0.0, 0.2229], ["Ga", 0.6667, 0.3333, 0.2229], ["Ga", 0.8333, 0.6667, 0.2229], ["Ga", 0.8333, 0.1667, 0.2229], ["N", 0.1667, 0.6667, 0.2366], ["N", 0.3333, 1.0, 0.2366], ["N", 0.1667, 0.1667, 0.2366], ["N", 0.3333, 0.5, 0.2366], ["N", 0.5, 0.8333, 0.2366], ["N", 0.5, 0.3333, 0.2366], ["N", 0.6667, 0.6667, 0.2366], ["N", 0.8333, 1.0, 0.2366], ["N", 0.6667, 0.1667, 0.2366], ["N", 0.8333, 0.5, 0.2366], ["N", 0.0, 0.8333, 0.2366], ["N", 1.0, 0.3333, 0.2366], ["H", 0.3333, 1.0, 0.2585], ["H", 0.1667, 0.1667, 0.2585], ["H", 0.3333, 0.5, 0.2585], ["H", 0.5, 0.8333, 0.2585], ["H", 0.6667, 0.6667, 0.2585], ["H", 0.6667, 0.1667, 0.2585], ["H", 0.8333, 0.5, 0.2585], ["H", 0.0, 0.8333, 0.2585], ["H", 1.0, 0.3333, 0.2585], ["Hf", 0.3428, 0.0341, 0.934], ["O", 0.1534, 0.6731, 0.6959], ["O", 0.8602, 0.9887, 0.7921], ["O", 0.748, 0.1548, 0.7493], ["Ga", 0.4983, 0.7025, 0.76], ["O", 0.6771, 0.8276, 0.6376], ["Ga", 0.4266, 0.1256, 0.7155], ["N", 0.9657, 0.832, 0.6951], ["N", 0.4646, 0.6226, 0.8535], ["O", 0.2347, 0.4095, 0.8102], ["Ga", 0.3575, 0.3159, 0.8825], ["Hf", 0.5866, 0.0838, 0.7831], ["Hf", 0.4811, 0.8124, 0.8287], ["O", 0.842, 0.6641, 0.6379], ["Hf", 0.6834, 0.2108, 0.9331], ["N", 0.4761, 0.4803, 0.9571], ["O", 0.7777, 0.5416, 0.6942], ["O", 0.3938, 0.8746, 0.7968], ["Hf", 0.1734, 0.6735, 0.9364], ["Ga", 0.8398, 0.5148, 0.6569], ["O", 0.5397, 0.46, 0.8008], ["O", 0.9452, 0.9805, 0.9599], ["N", 0.5842, 0.2355, 0.6908], ["O", 0.1513, 0.795, 0.7476], ["O", 0.8007, 0.6631, 0.9611], ["Ga", 0.1885, 0.4857, 0.7805], ["Hf", 0.9875, 0.944, 0.7727], ["O", 0.8872, 0.4775, 0.8508], ["Ga", 0.7966, 0.819, 0.9441], ["N", 0.1436, 0.1017, 0.8015], ["Ga", 0.3326, 0.9935, 0.6555], ["O", 0.7845, 0.2068, 0.8953], ["Ga", 0.6568, 0.1371, 0.6662], ["O", 0.4383, 0.0304, 0.7472], ["O", 0.6329, 0.3807, 0.7487], ["Ga", 0.2707, 0.611, 0.714], ["O", 0.8831, 0.7371, 0.7544], ["O", 0.1539, 0.3431, 0.6411], ["O", 0.3099, 0.7402, 0.8552], ["O", 0.8291, 0.1736, 0.9583], ["N", 0.0149, 0.0319, 0.8541], ["Ga", 0.4596, 0.1556, 0.8373], ["O", 0.6328, 0.8007, 0.9613], ["O", 0.5742, 0.6077, 0.7401], ["O", 0.0312, 0.8198, 0.8014], ["O", 0.0154, 0.5449, 0.9599], ["O", 0.4726, 0.4643, 0.6459], ["Ga", 0.5031, 0.3088, 0.6595], ["O", 0.145, 0.2878, 0.9588], ["Ga", 0.5714, 0.64, 0.8862], ["Ga", 0.9109, 0.3189, 0.7422], ["Ga", 0.1249, 0.8184, 0.7078], ["N", 0.4983, 0.9816, 0.6466], ["O", 0.8986, 0.4797, 0.7459], ["Ga", 0.9178, 0.3759, 0.8206], ["O", 0.5686, 0.8927, 0.7565], ["O", 0.0769, 0.3366, 0.7533], ["Ga", 0.9819, 0.9997, 0.7085], ["N", 0.4866, 0.1942, 0.7979], ["Ga", 0.9817, 0.1107, 0.8188], ["O", 0.2942, 0.9934, 0.8482], ["O", 0.6892, 0.9213, 0.8648], ["Ga", 0.1226, 0.9644, 0.8318], ["O", 0.5103, 0.0455, 0.9594], ["Ga", 0.4891, 0.4132, 0.7425], ["Ga", 0.2954, 0.576, 0.8772], ["Hf", 0.6684, 0.5098, 0.9324], ["O", 0.0539, 0.5215, 0.7974], ["O", 0.9561, 0.0963, 0.9054], ["Ga", 0.0425, 0.2055, 0.8731], ["N", 0.7464, 0.7263, 0.9088], ["Hf", 0.9825, 0.6424, 0.7735], ["O", 0.5334, 0.711, 0.7994], ["Ga", 0.3194, 0.4816, 0.6591], ["Ga", 0.3154, 0.3025, 0.9458], ["Ga", 0.5819, 0.607, 0.8249], ["Hf", 0.7675, 0.7002, 0.7183], ["Ga", 0.9728, 0.1501, 0.942], ["O", 0.6771, 0.3709, 0.6404], ["N", 0.9983, 0.5005, 0.6466], ["O", 0.7569, 0.4157, 0.912], ["O", 0.4409, 0.7548, 0.7039], ["Hf", 0.8453, 0.8251, 0.6566], ["N", 0.348, 0.1599, 0.6435], ["O", 0.2862, 0.9768, 0.6952], ["N", 0.3434, 0.6601, 0.6456], ["N", 0.3016, 0.6409, 0.7553], ["Hf", 0.3245, 0.2958, 0.8037], ["O", 0.2939, 0.1935, 0.9136], ["Ga", 0.1737, 0.6612, 0.6559], ["O", 0.3836, 0.2735, 0.8465], ["O", 0.5267, 0.4558, 0.8984], ["Hf", 0.5378, 0.826, 0.6678], ["O", 0.5116, 0.139, 0.9109], ["O", 0.239, 0.8575, 0.9084], ["O", 0.1803, 0.8249, 0.6417], ["O", 0.7635, 0.2821, 0.7965], ["O", 0.32, 0.6605, 0.9615], ["O", 0.217, 0.3647, 0.8807], ["O", 0.0395, 0.7831, 0.8573], ["O", 0.0192, 0.1721, 0.6972], ["Hf", 0.1932, 0.2825, 0.725], ["Hf", 0.9899, 0.3075, 0.6683], ["Ga", 0.8831, 0.6426, 0.8375], ["O", 0.3248, 0.3602, 0.7613], ["Ga", 0.7684, 0.352, 0.877], ["N", 0.9288, 0.2276, 0.8413], ["O", 0.8235, 0.9182, 0.7333], ["O", 0.6612, 0.3507, 0.9605], ["O", 0.3194, 0.1558, 0.9649], ["O", 0.8208, 0.549, 0.8015], ["Ga", 0.7364, 0.378, 0.7145], ["Ga", 0.2161, 0.8238, 0.8693], ["Ga", 0.3342, 0.838, 0.7587], ["O", 0.1588, 0.5751, 0.9007], ["O", 0.6883, 0.7623, 0.6872], ["O", 0.4382, 0.6587, 0.9086], ["O", 0.9845, 0.9976, 0.6403], ["O", 0.627, 0.2087, 0.856], ["N", 0.2361, 0.4434, 0.6966], ["N", 0.8231, 0.1881, 0.6451], ["Ga", 0.6543, 0.3778, 0.7915], ["O", 0.8795, 0.3316, 0.7023], ["O", 0.2099, 0.854, 0.961], ["Hf", 0.8346, 0.8696, 0.8718], ["O", 0.6201, 0.0171, 0.8223], ["Ga", 0.4663, 0.645, 0.9461], ["N", 0.7514, 0.6968, 0.846], ["Ga", 0.7327, 0.1062, 0.8561], ["Ga", 0.7018, 0.9903, 0.7293], ["O", 0.3779, 0.2742, 0.7149], ["O", 0.1069, 0.071, 0.7392], ["O", 0.6673, 0.006, 0.6919]]}, "structure_after_r2scan": {"lattice_angstrom": [[9.567, 5.524, 0.0], [-9.567, 5.524, 0.0], [0.0, 0.0, 46.615]], "sites_fractional": [["Ga", 0.0034, 0.4961, 0.6039], ["Ga", 0.17, 0.8317, 0.6011], ["Ga", 0.0045, 0.0053, 0.6008], ["Ga", 0.167, 0.3317, 0.6013], ["Ga", 0.3411, 0.6665, 0.6036], ["Ga", 0.3379, 0.1662, 0.6038], ["Ga", 0.5012, 0.4951, 0.6038], ["Ga", 0.6714, 0.8343, 0.5986], ["Ga", 0.5041, 0.9978, 0.6046], ["Ga", 0.6702, 0.3353, 0.6005], ["Ga", 0.8376, 0.6646, 0.5976], ["Ga", 0.8327, 0.1674, 0.6049], ["N", 0.1704, 0.6632, 0.5891], ["N", 0.3373, 0.9981, 0.5887], ["N", 0.1728, 0.1686, 0.5883], ["N", 0.3377, 0.499, 0.589], ["N", 0.5024, 0.8331, 0.5881], ["N", 0.5027, 0.3339, 0.5881], ["N", 0.6665, 0.6612, 0.5879], ["N", 0.8367, 0.0049, 0.5875], ["N", 0.6665, 0.1657, 0.589], ["N", 0.8402, 0.4986, 0.5873], ["N", 0.0049, 0.8357, 0.5875], ["N", 0.0, 0.3312, 0.5884], ["Ga", 0.167, 0.6656, 0.5469], ["Ga", 0.3347, 0.0004, 0.5469], ["Ga", 0.1682, 0.1674, 0.5465], ["Ga", 0.3343, 0.5003, 0.5468], ["Ga", 0.4991, 0.8337, 0.5464], ["Ga", 0.4997, 0.3335, 0.5465], ["Ga", 0.6652, 0.6648, 0.5459], ["Ga", 0.8343, 0.0022, 0.5461], ["Ga", 0.6664, 0.1655, 0.547], ["Ga", 0.8347, 0.4989, 0.5457], ["Ga", 0.0018, 0.8347, 0.5458], ["Ga", 0.9993, 0.3328, 0.5468], ["N", 0.0, 0.5, 0.5325], ["N", 0.1667, 0.8333, 0.5325], ["N", 0.0, 0.0, 0.5325], ["N", 0.1667, 0.3333, 0.5325], ["N", 0.3333, 0.6667, 0.5325], ["N", 0.3333, 0.1667, 0.5325], ["N", 0.5, 0.5, 0.5325], ["N", 0.6667, 0.8333, 0.5325], ["N", 0.5, 0.0, 0.5325], ["N", 0.6667, 0.3333, 0.5325], ["N", 0.8333, 0.6667, 0.5325], ["N", 0.8333, 0.1667, 0.5325], ["Ga", 0.0, 0.5, 0.4905], ["Ga", 0.1667, 0.8333, 0.4905], ["Ga", 0.0, 0.0, 0.4905], ["Ga", 0.1667, 0.3333, 0.4905], ["Ga", 0.3333, 0.6667, 0.4905], ["Ga", 0.3333, 0.1667, 0.4905], ["Ga", 0.5, 0.5, 0.4905], ["Ga", 0.6667, 0.8333, 0.4905], ["Ga", 0.5, 0.0, 0.4905], ["Ga", 0.6667, 0.3333, 0.4905], ["Ga", 0.8333, 0.6667, 0.4905], ["Ga", 0.8333, 0.1667, 0.4905], ["N", 0.1667, 0.6667, 0.4767], ["N", 0.3333, 1.0, 0.4767], ["N", 0.1667, 0.1667, 0.4767], ["N", 0.3333, 0.5, 0.4767], ["N", 0.5, 0.8333, 0.4767], ["N", 0.5, 0.3333, 0.4767], ["N", 0.6667, 0.6667, 0.4767], ["N", 0.8333, 1.0, 0.4767], ["N", 0.6667, 0.1667, 0.4767], ["N", 0.8333, 0.5, 0.4767], ["N", 0.0, 0.8333, 0.4767], ["N", 1.0, 0.3333, 0.4767], ["Ga", 0.1667, 0.6667, 0.4348], ["Ga", 0.3333, 1.0, 0.4348], ["Ga", 0.1667, 0.1667, 0.4348], ["Ga", 0.3333, 0.5, 0.4348], ["Ga", 0.5, 0.8333, 0.4348], ["Ga", 0.5, 0.3333, 0.4348], ["Ga", 0.6667, 0.6667, 0.4348], ["Ga", 0.8333, 1.0, 0.4348], ["Ga", 0.6667, 0.1667, 0.4348], ["Ga", 0.8333, 0.5, 0.4348], ["Ga", 0.0, 0.8333, 0.4348], ["Ga", 1.0, 0.3333, 0.4348], ["N", 0.0, 0.5, 0.421], ["N", 0.1667, 0.8333, 0.421], ["N", 0.0, 0.0, 0.421], ["N", 0.1667, 0.3333, 0.421], ["N", 0.3333, 0.6667, 0.421], ["N", 0.3333, 0.1667, 0.421], ["N", 0.5, 0.5, 0.421], ["N", 0.6667, 0.8333, 0.421], ["N", 0.5, 0.0, 0.421], ["N", 0.6667, 0.3333, 0.421], ["N", 0.8333, 0.6667, 0.421], ["N", 0.8333, 0.1667, 0.421], ["Ga", 0.0, 0.5, 0.379], ["Ga", 0.1667, 0.8333, 0.379], ["Ga", 0.0, 0.0, 0.379], ["Ga", 0.1667, 0.3333, 0.379], ["Ga", 0.3333, 0.6667, 0.379], ["Ga", 0.3333, 0.1667, 0.379], ["Ga", 0.5, 0.5, 0.379], ["Ga", 0.6667, 0.8333, 0.379], ["Ga", 0.5, 0.0, 0.379], ["Ga", 0.6667, 0.3333, 0.379], ["Ga", 0.8333, 0.6667, 0.379], ["Ga", 0.8333, 0.1667, 0.379], ["N", 0.1667, 0.6667, 0.3653], ["N", 0.3333, 1.0, 0.3653], ["N", 0.1667, 0.1667, 0.3653], ["N", 0.3333, 0.5, 0.3653], ["N", 0.5, 0.8333, 0.3653], ["N", 0.5, 0.3333, 0.3653], ["N", 0.6667, 0.6667, 0.3653], ["N", 0.8333, 1.0, 0.3653], ["N", 0.6667, 0.1667, 0.3653], ["N", 0.8333, 0.5, 0.3653], ["N", 0.0, 0.8333, 0.3653], ["N", 1.0, 0.3333, 0.3653], ["H", 0.3333, 1.0, 0.3434], ["H", 0.1667, 0.1667, 0.3434], ["H", 0.3333, 0.5, 0.3434], ["H", 0.5, 0.8333, 0.3434], ["H", 0.6667, 0.6667, 0.3434], ["H", 0.6667, 0.1667, 0.3434], ["H", 0.8333, 0.5, 0.3434], ["H", 0.0, 0.8333, 0.3434], ["H", 1.0, 0.3333, 0.3434], ["Ga", 0.9994, 0.5061, 0.9979], ["Ga", 0.171, 0.8377, 0.9995], ["Ga", 0.9938, 0.9977, 0.0], ["Ga", 0.1615, 0.3308, 0.9995], ["Ga", 0.3278, 0.6674, 0.0016], ["Ga", 0.3302, 0.1642, 0.0038], ["Ga", 0.497, 0.4971, 0.9989], ["Ga", 0.6599, 0.8315, 0.001], ["Ga", 0.4994, 0.0059, 0.9983], ["Ga", 0.6632, 0.336, 0.0], ["Ga", 0.8302, 0.6657, 0.0008], ["Ga", 0.8299, 0.1685, 0.9991], ["N", 0.1639, 0.6687, 0.0143], ["N", 0.3348, 0.0005, 0.0151], ["N", 0.1596, 0.1642, 0.0142], ["N", 0.3292, 0.4982, 0.013], ["N", 0.4961, 0.8368, 0.0132], ["N", 0.498, 0.3346, 0.0146], ["N", 0.6618, 0.6649, 0.0142], ["N", 0.8279, 0.0004, 0.0135], ["N", 0.6666, 0.1703, 0.0132], ["N", 0.8321, 0.5007, 0.0135], ["N", 0.9999, 0.8341, 0.0127], ["N", 0.9979, 0.3363, 0.0122], ["Ga", 0.1658, 0.6668, 0.0557], ["Ga", 0.3339, 0.9992, 0.0562], ["Ga", 0.1651, 0.1664, 0.056], ["Ga", 0.333, 0.4994, 0.0554], ["Ga", 0.4995, 0.8346, 0.0555], ["Ga", 0.5007, 0.3344, 0.0561], ["Ga", 0.6657, 0.6659, 0.0558], ["Ga", 0.8326, 0.0004, 0.0556], ["Ga", 0.6665, 0.167, 0.0552], ["Ga", 0.8337, 0.4999, 0.0554], ["Ga", 0.0005, 0.8336, 0.0553], ["Ga", 0.9998, 0.3343, 0.0549], ["N", 0.0, 0.5, 0.0694], ["N", 0.1667, 0.8333, 0.0694], ["N", 0.0, 0.0, 0.0694], ["N", 0.1667, 0.3333, 0.0694], ["N", 0.3333, 0.6667, 0.0694], ["N", 0.3333, 0.1667, 0.0694], ["N", 0.5, 0.5, 0.0694], ["N", 0.6667, 0.8333, 0.0694], ["N", 0.5, 0.0, 0.0694], ["N", 0.6667, 0.3333, 0.0694], ["N", 0.8333, 0.6667, 0.0694], ["N", 0.8333, 0.1667, 0.0694], ["Ga", 0.0, 0.5, 0.1114], ["Ga", 0.1667, 0.8333, 0.1114], ["Ga", 0.0, 0.0, 0.1114], ["Ga", 0.1667, 0.3333, 0.1114], ["Ga", 0.3333, 0.6667, 0.1114], ["Ga", 0.3333, 0.1667, 0.1114], ["Ga", 0.5, 0.5, 0.1114], ["Ga", 0.6667, 0.8333, 0.1114], ["Ga", 0.5, 0.0, 0.1114], ["Ga", 0.6667, 0.3333, 0.1114], ["Ga", 0.8333, 0.6667, 0.1114], ["Ga", 0.8333, 0.1667, 0.1114], ["N", 0.1667, 0.6667, 0.1252], ["N", 0.3333, 1.0, 0.1252], ["N", 0.1667, 0.1667, 0.1252], ["N", 0.3333, 0.5, 0.1252], ["N", 0.5, 0.8333, 0.1252], ["N", 0.5, 0.3333, 0.1252], ["N", 0.6667, 0.6667, 0.1252], ["N", 0.8333, 1.0, 0.1252], ["N", 0.6667, 0.1667, 0.1252], ["N", 0.8333, 0.5, 0.1252], ["N", 0.0, 0.8333, 0.1252], ["N", 1.0, 0.3333, 0.1252], ["Ga", 0.1667, 0.6667, 0.1671], ["Ga", 0.3333, 1.0, 0.1671], ["Ga", 0.1667, 0.1667, 0.1671], ["Ga", 0.3333, 0.5, 0.1671], ["Ga", 0.5, 0.8333, 0.1671], ["Ga", 0.5, 0.3333, 0.1671], ["Ga", 0.6667, 0.6667, 0.1671], ["Ga", 0.8333, 1.0, 0.1671], ["Ga", 0.6667, 0.1667, 0.1671], ["Ga", 0.8333, 0.5, 0.1671], ["Ga", 0.0, 0.8333, 0.1671], ["Ga", 1.0, 0.3333, 0.1671], ["N", 0.0, 0.5, 0.1809], ["N", 0.1667, 0.8333, 0.1809], ["N", 0.0, 0.0, 0.1809], ["N", 0.1667, 0.3333, 0.1809], ["N", 0.3333, 0.6667, 0.1809], ["N", 0.3333, 0.1667, 0.1809], ["N", 0.5, 0.5, 0.1809], ["N", 0.6667, 0.8333, 0.1809], ["N", 0.5, 0.0, 0.1809], ["N", 0.6667, 0.3333, 0.1809], ["N", 0.8333, 0.6667, 0.1809], ["N", 0.8333, 0.1667, 0.1809], ["Ga", 0.0, 0.5, 0.2229], ["Ga", 0.1667, 0.8333, 0.2229], ["Ga", 0.0, 0.0, 0.2229], ["Ga", 0.1667, 0.3333, 0.2229], ["Ga", 0.3333, 0.6667, 0.2229], ["Ga", 0.3333, 0.1667, 0.2229], ["Ga", 0.5, 0.5, 0.2229], ["Ga", 0.6667, 0.8333, 0.2229], ["Ga", 0.5, 0.0, 0.2229], ["Ga", 0.6667, 0.3333, 0.2229], ["Ga", 0.8333, 0.6667, 0.2229], ["Ga", 0.8333, 0.1667, 0.2229], ["N", 0.1667, 0.6667, 0.2366], ["N", 0.3333, 1.0, 0.2366], ["N", 0.1667, 0.1667, 0.2366], ["N", 0.3333, 0.5, 0.2366], ["N", 0.5, 0.8333, 0.2366], ["N", 0.5, 0.3333, 0.2366], ["N", 0.6667, 0.6667, 0.2366], ["N", 0.8333, 1.0, 0.2366], ["N", 0.6667, 0.1667, 0.2366], ["N", 0.8333, 0.5, 0.2366], ["N", 0.0, 0.8333, 0.2366], ["N", 1.0, 0.3333, 0.2366], ["H", 0.3333, 1.0, 0.2585], ["H", 0.1667, 0.1667, 0.2585], ["H", 0.3333, 0.5, 0.2585], ["H", 0.5, 0.8333, 0.2585], ["H", 0.6667, 0.6667, 0.2585], ["H", 0.6667, 0.1667, 0.2585], ["H", 0.8333, 0.5, 0.2585], ["H", 0.0, 0.8333, 0.2585], ["H", 1.0, 0.3333, 0.2585], ["Hf", 0.352, 0.04, 0.9339], ["O", 0.1635, 0.677, 0.6964], ["O", 0.8762, 0.9967, 0.7923], ["O", 0.7606, 0.1588, 0.7492], ["Ga", 0.5124, 0.7074, 0.7609], ["O", 0.6839, 0.8242, 0.6376], ["Ga", 0.4391, 0.1319, 0.7161], ["N", 0.9787, 0.8367, 0.6951], ["N", 0.4809, 0.629, 0.8535], ["O", 0.2498, 0.4189, 0.8105], ["Ga", 0.3719, 0.3255, 0.8826], ["Hf", 0.6021, 0.0926, 0.7834], ["Hf", 0.5022, 0.8241, 0.8296], ["O", 0.8523, 0.6687, 0.6379], ["Hf", 0.6922, 0.2164, 0.9326], ["N", 0.4821, 0.4847, 0.957], ["O", 0.7878, 0.5465, 0.6944], ["O", 0.4141, 0.8838, 0.7973], ["Hf", 0.1796, 0.678, 0.9363], ["Ga", 0.8476, 0.5178, 0.6572], ["O", 0.5547, 0.4692, 0.8003], ["O", 0.9523, 0.9864, 0.9601], ["N", 0.595, 0.2407, 0.6907], ["O", 0.1684, 0.8024, 0.7484], ["O", 0.8089, 0.6688, 0.9614], ["Ga", 0.2025, 0.4939, 0.7809], ["Hf", 0.0025, 0.9502, 0.7733], ["O", 0.9039, 0.4895, 0.8506], ["Ga", 0.8052, 0.8241, 0.944], ["N", 0.1596, 0.1095, 0.8019], ["Ga", 0.3412, 0.9947, 0.6562], ["O", 0.7969, 0.2156, 0.8957], ["Ga", 0.6647, 0.1391, 0.6666], ["O", 0.4528, 0.0396, 0.7479], ["O", 0.6476, 0.3871, 0.7487], ["Ga", 0.2801, 0.6142, 0.7148], ["O", 0.9009, 0.7454, 0.7545], ["O", 0.1593, 0.3463, 0.641], ["O", 0.3301, 0.7522, 0.856], ["O", 0.8342, 0.1763, 0.9584], ["N", 0.0306, 0.0423, 0.8543], ["Ga", 0.477, 0.1664, 0.8377], ["O", 0.6405, 0.8055, 0.9611], ["O", 0.5868, 0.6129, 0.7403], ["O", 0.0435, 0.8243, 0.8027], ["O", 0.0213, 0.5448, 0.9595], ["O", 0.476, 0.4637, 0.6455], ["Ga", 0.5107, 0.3112, 0.66], ["O", 0.1513, 0.2935, 0.9589], ["Ga", 0.5873, 0.649, 0.8863], ["Ga", 0.9226, 0.326, 0.7434], ["Ga", 0.1376, 0.8237, 0.7088], ["N", 0.507, 0.9831, 0.6466], ["O", 0.9155, 0.4896, 0.7458], ["Ga", 0.9321, 0.3849, 0.821], ["O", 0.577, 0.8955, 0.7554], ["O", 0.0907, 0.3443, 0.7537], ["Ga", 0.9957, 0.0039, 0.709], ["N", 0.5045, 0.2038, 0.7982], ["Ga", 0.9974, 0.1198, 0.8191], ["O", 0.312, 0.0036, 0.8485], ["O", 0.7042, 0.9301, 0.8645], ["Ga", 0.1393, 0.9748, 0.8327], ["O", 0.5164, 0.0491, 0.9594], ["Ga", 0.5023, 0.418, 0.7431], ["Ga", 0.3126, 0.5867, 0.8774], ["Hf", 0.6778, 0.5149, 0.9326], ["O", 0.0692, 0.5303, 0.7978], ["O", 0.9695, 0.1054, 0.9055], ["Ga", 0.0574, 0.2153, 0.8734], ["N", 0.7605, 0.7348, 0.9086], ["Hf", 0.999, 0.6498, 0.7739], ["O", 0.5544, 0.7243, 0.7998], ["Ga", 0.3253, 0.4842, 0.6595], ["Ga", 0.3217, 0.3073, 0.9457], ["Ga", 0.5992, 0.6157, 0.8248], ["Hf", 0.7799, 0.7048, 0.7192], ["Ga", 0.9797, 0.1556, 0.9421], ["O", 0.6838, 0.3778, 0.64], ["N", 0.0057, 0.5038, 0.6464], ["O", 0.7692, 0.4235, 0.9124], ["O", 0.449, 0.7542, 0.7034], ["Hf", 0.8556, 0.8279, 0.6572], ["N", 0.359, 0.161, 0.6433], ["O", 0.2994, 0.9813, 0.6958], ["N", 0.3503, 0.6624, 0.6454], ["N", 0.3162, 0.6463, 0.7558], ["Hf", 0.3386, 0.305, 0.8044], ["O", 0.3057, 0.2015, 0.9134], ["Ga", 0.1815, 0.6634, 0.6566], ["O", 0.3996, 0.2833, 0.8467], ["O", 0.5419, 0.4638, 0.8983], ["Hf", 0.5485, 0.8278, 0.6681], ["O", 0.5205, 0.1437, 0.9106], ["O", 0.2518, 0.8643, 0.9087], ["O", 0.1897, 0.827, 0.6416], ["O", 0.7831, 0.293, 0.7955], ["O", 0.3269, 0.6655, 0.9612], ["O", 0.2325, 0.3749, 0.8805], ["O", 0.0572, 0.7947, 0.8584], ["O", 0.0324, 0.1758, 0.6972], ["Hf", 0.205, 0.2878, 0.7256], ["Hf", 0.9967, 0.3086, 0.6687], ["Ga", 0.9042, 0.6587, 0.8366], ["O", 0.3378, 0.3641, 0.7617], ["Ga", 0.7872, 0.365, 0.8772], ["N", 0.9445, 0.2375, 0.8416], ["O", 0.8366, 0.9234, 0.7335], ["O", 0.6658, 0.3542, 0.9603], ["O", 0.3238, 0.1597, 0.9649], ["O", 0.8351, 0.5581, 0.8013], ["Ga", 0.7483, 0.3824, 0.7147], ["Ga", 0.234, 0.8345, 0.8695], ["Ga", 0.3531, 0.8455, 0.7592], ["O", 0.1738, 0.5835, 0.9009], ["O", 0.7017, 0.7683, 0.6879], ["O", 0.4536, 0.6676, 0.9085], ["O", 0.9902, 0.9991, 0.6398], ["O", 0.6466, 0.2238, 0.8557], ["N", 0.2442, 0.4466, 0.6968], ["N", 0.8309, 0.1923, 0.645], ["Ga", 0.6705, 0.3867, 0.7917], ["O", 0.8896, 0.3341, 0.7029], ["O", 0.2141, 0.8573, 0.9611], ["Hf", 0.8501, 0.8786, 0.8718], ["O", 0.6388, 0.0293, 0.8226], ["Ga", 0.4741, 0.65, 0.946], ["N", 0.7699, 0.7098, 0.8454], ["Ga", 0.7496, 0.1176, 0.8562], ["Ga", 0.7147, 0.995, 0.7293], ["O", 0.391, 0.2811, 0.7149], ["O", 0.1207, 0.0762, 0.7395], ["O", 0.6773, 0.0089, 0.6919]]}, "definitions": "The barrier for holes is the channel's valence edge less the insulator's, and that for electrons is the insulator's conduction edge less the channel's. By our own rule, the glass's valence edge passes over one filled level for every 20 anions, which in oxides usually puts it 0.2 to 0.7 eV under the highest, and with nitrogen can put it further. Its conduction edge passes over up to as many empty levels that are spread over fewer than ten atoms.", "run_times": ["r²SCAN and HSE06 on the channel's crystal (4 atoms): 11 s on 16 vCPUs (Intel Xeon).", "melt, quench and vibrations of the glass with PET-MAD, 6 runs (115 atoms): 919 to 2,031 s each on 4 vCPUs (AMD EPYC, Intel Xeon).", "r²SCAN relaxation of the glass in the DFT code, 6 runs (115 atoms): 330 to 796 s each on 16 vCPUs (Intel Xeon).", "levels of the glass in the DFT code, once with HSE06 and twice with dielectric-dependent PBE0, 6 runs (115 atoms): 589 to 948 s each on 16 vCPUs (Intel Xeon).", "melt and quench of the insulator on the channel with PET-MAD, 10 runs (301 atoms): 1,231 to 2,508 s each on 16 vCPUs (AMD EPYC).", "r²SCAN relaxation of the stack in the DFT code, 10 runs (391 atoms): 452 to 1,225 s each on 16 vCPUs (AMD EPYC, Intel Xeon)."]}